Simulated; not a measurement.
{"formula": "CrH2", "space_group": "I4/mmm", "property": "magnetocrystalline anisotropy and orbital moments", "method": {"name": "r²SCAN with spin–orbit coupling, in the projected form, by second variation, summed by tetrahedra", "program": "dft", "known_error": "On 20 ferromagnetic metals in our tests, given their measured structures and orders, it had the measured easy direction for 16 and the anisotropy constant within a factor of two for 10, but another order can reverse its sign. r²SCAN has no unique form for spins that can tilt. On 60 random magnets with small cells, in the DFT code but with smearing, older PAW data and coarser k-meshes, the spin–orbit part in its multicollinear form, which we trust less, differed from the projected form's by a median of 21%, and had the other sign for 6. In the projected form, second variation came within 10% of self-consistent runs for 56 of the 58 of those that had both."}, "notes": ["In the calculated order, spins are opposed in all of the Cr–Cr pairs at 3.03 Å and in none at 3.12 Å. The real crystal's pattern can be another.", "The remaining notes are on the crystal's structure and ground state.", "r²SCAN can give a metal moments that are too large, or that the real one lacks, and can choose the wrong order."], "caution": "The crystal's structure or ground state is in some doubt; see the notes after the results.", "structure": {"cell": {"a": 3.12, "c": 4.142}, "sites": [["Cr", "2a", 0, 0, 0], ["H", "4d", 0, 0.5, 0.25]], "relaxed_in": "r²SCAN", "starting_structure": "a calculated one from the Materials Project"}, "values": {"anisotropy_constant_MJ_per_m3": -1.36, "anisotropy_energy_meV_per_magnetic_atom": -0.17, "easy_plane_at_right_angles_to": "c", "direction_is_clear_of_the_k_point_error": true, "orbital_moments_μB": {"spins along c": {"Cr": -0.008}, "spins along a": {"Cr": -0.019}}}, "ground_state": {"method": "r²SCAN", "program": "dft", "energy_above_hull_meV_per_atom": 0, "magnetic_order": "antiferromagnetic"}, "notes_on_the_results": {"notes": ["Spin–orbit coupling is added to the collinear state by second variation. In r²SCAN the spin moments within atomic spheres are Cr ±2.44 μB.", "The spins lie in the plane at right angles to c. Along c they cost 0.171 meV per magnetic atom more, so K = −1.36 MJ/m³, to within about 0.01 from the k-points and how they are summed.", "In meV per magnetic atom, the energy along a less that along c is made of −0.109 from spin–orbit coupling in second variation with smearing, +0.002 from removing the smearing and −0.063 from the dipolar fields between the atoms (without a sample's shape). Half the change in each element's spin–orbit energy is Cr −0.109, H +0.000. That splits what two elements cause together equally between them, and would add up to the first part if second order were exact.", "Orbital moments are means over a site's atoms, projected on orthogonalised (Löwdin) atomic orbitals, in second variation, and positive where parallel to the atom's spin.", "The dipolar part is summed over the spin density of the run without spin–orbit coupling. It leaves out each atom's field on itself, taking an atom to be all the points that lie nearest to it. With touching spheres as the atoms, it would be −0.058 meV per magnetic atom, in place of −0.063.", "In its projected form, r²SCAN sees the spin density only along the direction that is being tested, so a tilt of the spins away from that direction has no exchange field.", "The finest k-mesh has 6,912 points. The directions' energies are summed on it by tetrahedra, which have no smearing but converge more slowly with the k-mesh. The density, the spin and orbital moments and the elements' shares have a Gaussian smearing of 0.1 eV. The PAW data and the cutoff, of 561 eV, are the defaults of the DFT code.", "The anisotropy is for 0 K, and includes the dipolar energy. We haven't tested the orbital moments against measurements. The anisotropy belongs to the distorted crystal, and can be quite different in space group Fm-3m, with which the relaxation began.", "The remaining notes are on the crystal's structure and ground state.", "The crystal's relaxation began in space group Fm-3m with 3 atoms in the primitive cell, and didn't keep that symmetry.", "Against the structure on which the magnetic orders were first compared, the lowest one's relaxation strains the crystal by up to 4.6%."]}, "run_times": {"this_property": ["r²SCAN single point (6 atoms, 864 k-points, spin-polarised): 11 s on 4 vCPUs (Intel Xeon).", "NumPy and SciPy, dipolar sum over the spin density: 3 s on 4 vCPUs (Intel Xeon).", "r²SCAN single point with force-theorem magnetic anisotropy, continued from the converged state (6 atoms, 864 k-points, 6,912-point k-mesh for the non-self-consistent bands, spin-polarised): 89 s on 4 vCPUs (Intel Xeon).", "Together these used 6.9 vCPU-minutes."]}}